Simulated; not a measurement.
{"formula": "KLiP2O6", "space_group": "C2/c", "property": "effective masses", "method": {"name": "r²SCAN without spin–orbit coupling or phonons, as the bare bands' conductivity masses, averaged over each edge's carriers at 300 K", "program": "The DFT code and BoltzTraP2 26.3.1", "known_error": "We have no test on bands as narrow as its holes', whose masses depend strongly on the functional, and whose real carriers often hop as small polarons, while in our tests the electrons' masses of 12 semiconductors were 8% off HSE06's."}, "notes": ["A carrier's mass is the harmonic mean over directions.", "The distance to the next band is the least at one k-point, among the states within 0.1 eV of the edge.", "A density-of-states mass gives the effective density of states at 300 K, and can lie under the conductivity mass where a band isn't parabolic.", "Values are capped at 50 mₑ. A heavier mass is only rough, and the interpolation's noise can make it far too light.", "The remaining notes are on the crystal's structure and ground state.", "The gap in r²SCAN is typically 20 to 30% too narrow, by our tests."], "structure": {"cell": {"a": 13.705, "b": 13.814, "c": 11.844, "beta": 90.34}, "sites": [["K", "8f", 0.1272, 0.1254, 0.4707], ["K", "8f", 0.1539, 0.3764, 0.0428], ["Li", "8f", 0.0688, 0.1868, 0.9338], ["Li", "8f", 0.1929, 0.4202, 0.3725], ["P", "4e", 0, 0.4788, 0.25], ["P", "4e", 0, 0.9639, 0.25], ["P", "8f", 0.0799, 0.3692, 0.5992], ["P", "8f", 0.1499, 0.0967, 0.1639], ["P", "8f", 0.2082, 0.2595, 0.7496], ["O", "8f", 0.0021, 0.0877, 0.6403], ["O", "8f", 0.0032, 0.4497, 0.6421], ["O", "8f", 0.0208, 0.2936, 0.5415], ["O", "8f", 0.0812, 0.1501, 0.0892], ["O", "8f", 0.0914, 0.0367, 0.2587], ["O", "8f", 0.0941, 0.426, 0.2586], ["O", "8f", 0.1194, 0.3308, 0.7193], ["O", "8f", 0.1605, 0.4167, 0.5359], ["O", "8f", 0.1918, 0.2277, 0.8684], ["O", "8f", 0.1985, 0.1701, 0.2543], ["O", "8f", 0.2259, 0.0347, 0.1115], ["O", "8f", 0.2227, 0.1887, 0.6571]], "relaxed_in": "r²SCAN", "starting_structure": "a measured one from the Crystallography Open Database"}, "values": {"electron_mass_mₑ": 0.57, "electron_masses_by_direction_mₑ": {"at 6° from [101]": 0.56, "across that direction": 0.57}, "electron_density_of_states_mass_mₑ": 0.56, "effective_density_of_conduction_states_at_300_K_per_cm3": 1.1e+19, "conduction_bottom_at": "Γ", "distance_to_the_next_conduction_band_eV": 0.88, "hole_mass_mₑ": 42, "hole_masses_by_direction_mₑ": {"at 15° from [101]": 21, "at 24° from [10−1]": "over 50", "along b": "over 50"}, "hole_density_of_states_mass_mₑ": 12, "effective_density_of_valence_states_at_300_K_per_cm3": 1.1e+21, "valence_top_at": "Γ", "distance_to_the_next_valence_band_eV": 0.0}, "ground_state": {"method": "r²SCAN", "program": "dft", "energy_above_hull_meV_per_atom": 0, "magnetic_order": "none"}, "notes_on_the_results": {"notes": ["Holes, whose edge lies at Γ: 21.3 mₑ at 15° from [101], 76 at 24° from [10−1] and 89 along b, with a harmonic mean of 42.0. Their density-of-states mass, with all bands and valleys, is 12.1 mₑ. At the edge's own wavevector, the next band lies 0.05 eV lower. Among the states within 0.1 eV of the edge, that vertical distance falls to zero."]}, "run_times": {"this_property": ["r²SCAN single point with band energies, 6 runs (80 atoms, 8 k-points): from 18 s (bands at 12 k-points) to 4.1 min (bands at 320 k-points) on 16 vCPUs (AMD EPYC), summing to 12 min.", "BoltzTraP2, band interpolation and Boltzmann transport (80 atoms, 21 bands, 293 irreducible k-points): 9 s on 4 vCPUs (AMD EPYC).", "Together these used 3.1 vCPU-hours."]}}